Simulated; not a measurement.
{"formula": "C10H24BrN2NaO5", "space_group": "C2", "property": "large polarons", "method": {"name": "r²SCAN+rVV10, by Fröhlich's model and Feynman's solution of it, from the band masses, the Born charges and the vibrations at Γ, with the response to a field in r²SCAN", "program": "dft", "known_error": "In our tests on six simple semiconductors and halides, the electrons' coupling lay within 20% of the value that follows from measurements in five (listed by Devreese, arXiv:cond-mat/0004497) and was half of it in CuCl (whose measured phonon we took from memory), and holes, edges of d or f bands and compounds of Pb, Bi or Po weren't tested."}, "notes": ["Spin–orbit coupling is left out. Where an edge is made of the levels of Br, other than s levels, it can change that carrier's mass severalfold, and the other values change with the mass.", "Masses are in electron masses, at the polar phonons' energy from each band edge, and α is the Fröhlich coupling. The model leaves out short-range forces, which can trap a carrier whatever its α.", "Here k is in the reciprocal vectors of the cell that is given.", "The remaining notes are on the crystal's structure and ground state.", "The gap in r²SCAN+rVV10 is typically 20 to 30% too narrow, by our tests."], "caution": "Some of these results are doubtful; see the notes after them.", "values": {"electron_frohlich_coupling": null, "electron_polaron_binding_meV": null, "electron_polaron_mass_m_e": null, "hole_frohlich_coupling": 18.4, "hole_polaron_binding_meV": null, "hole_polaron_mass_m_e": null, "mean_longitudinal_polar_phonon_meV": 27}, "structure": {"cell": {"a": 8.939, "b": 6.441, "c": 12.957, "beta": 104.75}, "sites": [["Na", "2a", 0, 0.0001, 0], ["C", "4c", 0.0826, 0.5277, 0.3559], ["C", "4c", 0.0776, 0.7439, 0.7795], ["C", "4c", 0.115, 0.3606, 0.7835], ["C", "4c", 0.1886, 0.5663, 0.6459], ["C", "4c", 0.226, 0.7986, 0.8641], ["O", "2a", 0, 0.6392, 0], ["O", "4c", 0.1549, 0.1922, 0.1282], ["O", "4c", 0.2119, 0.9559, 0.9181], ["N", "4c", 0.0776, 0.5498, 0.7147], ["H", "4c", -0.0138, 0.7247, 0.8205], ["H", "4c", 0.0339, 0.3483, 0.833], ["H", "4c", 0.0477, 0.871, 0.7219], ["H", "4c", 0.092, 0.5506, 0.0206], ["H", "4c", 0.1025, 0.2277, 0.73], ["H", "4c", 0.0858, 0.3892, 0.4048], ["H", "4c", 0.1092, 0.6662, 0.4054], ["H", "4c", 0.1627, 0.5126, 0.3056], ["H", "4c", 0.1776, 0.4252, 0.5982], ["H", "4c", 0.1572, 0.7022, 0.5948], ["H", "4c", 0.2325, 0.3742, 0.8324], ["H", "4c", 0.1957, 0.0818, 0.3022], ["Br", "2b", 0, 0.046, 0.5]], "relaxed_in": "r²SCAN+rVV10", "starting_structure": "a measured one from the Crystallography Open Database"}, "ground_state": {"method": "r²SCAN+rVV10", "program": "dft", "energy_above_hull_meV_per_atom": 121, "magnetic_order": "none"}, "notes_on_the_results": {"notes": ["ε∞ is 2.51 and ε₀ is 4.02, and 1/ε∞ − 1/ε₀, as a mean over directions, is 0.150. The longitudinal polar modes that screen most lie between 10 and 113 meV. One mean stands for them only roughly.", "Electrons, at Γ: the conductivity mass is 1.7, and α uses ⟨√m⟩² = 1.7. Summed over the polar modes, α is 4.91, and with a mean phonon of 27 meV the length √(ħ/2mω) is 9.0 Å. The polaron is bound by 144 meV, and its mass is 6.4. None of these numbers for the electrons counts as a value, since in r²SCAN+rVV10 another valley at the zone-boundary point k = (0.5, 0.5, −0.5), or a flat stretch of the band, lies within 0.05 eV of their edge, and the model leaves that out.", "Holes, at the zone-boundary point k = (1, 0, −0.5): the conductivity mass is 11, and α uses ⟨√m⟩² = 23. Summed over the polar modes, α is 18.37, and with a mean phonon of 27 meV the length √(ħ/2mω) is 2.4 Å. The polaron is bound by 1060 meV, and its mass is 62000. With the band's anisotropy, the coupling is taken to add to the polaron's mass as α = 23.53 would in a round band. By direction and band, the masses run from about 5.8 to 230 or more, so one mass stands for them only roughly. The polaron's binding and mass count as no value, since so strongly coupled a carrier may well trap itself and hop, which a large polaron's model doesn't describe. Another valley at a point near k = (0.04, 0.53, −0.1), 0.05 eV further from the gap, is left out. At Γ the valence bands are within 0.03 eV of this edge, which a parabola with that conductivity mass wouldn't be, so the holes' values are rough.", "The lowest vibration at Γ, at 44 cm⁻¹, is too near zero to tell whether the crystal would distort.", "The remaining notes are on the crystal's structure and ground state.", "Its volume ends 6% smaller than in the measured structure from which it began. The calculation leaves out thermal and zero-point expansion."]}, "run_times": {"this_property": ["r²SCAN+rVV10 finite-difference Γ-point phonons with their ground state (43 atoms, 30 k-points): 9.1 min on 16 vCPUs (AMD EPYC).", "r²SCAN DFPT permittivity and Born charges with their ground state (43 atoms, 30 k-points, further k-points of its own for the field's response): 17 s on 16 vCPUs (AMD EPYC).", "r²SCAN+rVV10 single point with band energies, 8 runs (43 atoms, 30 k-points): from 9 s (bands at 7 k-points) to 29 s (bands at 105 k-points) on 16 vCPUs (AMD EPYC), summing to 2.0 min.", "Together these used 3.0 vCPU-hours."]}}